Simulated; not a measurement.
{"film": "amorphous In–Ga–Zn oxide (In:Ga:Zn = 1:3:6)", "defect": "two H in an oxygen vacancy", "method": "Plane-wave PAW DFT in VASP 6.6.1, with the potentials In_d, Ga_d_GW, Zn, O and H, at 450 eV, in a periodic amorphous cell of about 72 metal atoms, made self-consistent at the one k-point (¼, ¼, ¼). Each run begins with a rough one in PBEsol, which in a charged cell gives a BRMIX warning, as it starts from neutral atoms. Every run is a single point at a structure that r²SCAN relaxed in our DFT code, in a cell that a learned potential had quenched. A defect's structure is a minimum from a search about one site. It needn't be the lowest there, nor its charge the stable one. The cell has one defect for about 100 O, and a uniform background cancels any charge. Its O are matched to the perfect film's by the least movement, which also names any vacant site, and a distance from the defect is from the nearest of that site and its H. r²SCAN and LAK are meta-GGAs, and HSE06 is a screened hybrid. A shift is a core electron's binding energy, as XPS sees it, less its element's mean in the perfect cell. An initial-state shift has no hole, and is that of the depth of r²SCAN's 1s level, for the metals too. A shift with the hole comes from the cost in total energy of taking an electron from one atom's O 1s, In 3d, Ga 2p or Zn 2p shell and out of the cell, while the valence electrons relax, without spin, and the atoms and the other core electrons are held. That cost less the 1s level's depth is set against its mean over eight O, or two atoms of that metal, drawn at random from the perfect cell, and the difference is added to the initial-state shift. A defect's cell is aligned with the perfect one on the levels of the half of the atoms that lie furthest from the defect. The atoms described are any hydroxyl's O, the nearest metal to any H on metal and, where electrons are trapped, the nearby metal or pair of metals whose spheres gain most s electrons in r²SCAN. Beside an H, those must also match the metals that hold the electrons in our DFT code. If that leaves no O or no metal, the most changed one is added, which is that within 4 Å whose 1s level the defect moves most, up or down. In, Ga and Zn count as bonded to O within 2.65, 2.35 and 2.5 Å, and to H within 2.45, 2.2 and 2.25, and H to O within 1.3.", "film's_making": "The film is modelled by 8 cubic, periodic and stoichiometric cells of 154 atoms, with no surface and no hydrogen of their own. A learned potential cooled each from a melt, at 10 K/ps from 1,900 to 700 K, at no pressure. r²SCAN relaxed the cells to zero pressure, though a cube keeps a shear stress of about 1 GPa, and aged them: it put a vacancy (neutral, and +2) or a proton at each O, or a hydride beside each metal atom, relaxed, undid that and relaxed again, and kept any form that was over 0.04 eV lower with no O–O or metal–metal bond. A wider search can still find lower ones. A sputtered or ALD film isn't made so, and its structure may differ.", "known_errors": "An initial-state shift can have the wrong sign beside a defect: in our first 450 or so defects, r²SCAN's hole added 0.4 to 1.0 eV at a hydroxyl, and took 0.3 to 1.0 eV from a metal with trapped electrons, 0.2 ± 0.1 from a hydride's metal and 0.1 ± 0.2 from an O beside a vacancy. Beside a charged defect that was alone, with no free carriers, the shifts would be roughly 0.2 eV higher for each positive charge and lower for each negative one, which can be 100% of them, and that isn't added. The few drawn atoms leave the zero of the shifts with a hole unsure by about 0.04 eV, or 8% of a shift of 0.5 eV. In five defects' cells, a cutoff of 600 eV or four k-points moved r²SCAN's shifts by at most 0.01 eV, or 2% of their mean size. Between gases, such shifts were within about 5% of those of PySCF with all electrons, though each metal had only two or three gases. No larger cell was tried, and no second code has repeated a film.", "lab_check": "Against hydroxyls' measured O 1s shifts in eight crystalline hydroxides and oxyhydroxides, r²SCAN's were 14% (0.16 eV) off on average, mostly too small, which passes our bar of 25%. LAK's and HSE06's were 12% off. In amorphous InGaZnO₄, ZnGa₂O₄ and ZnAl₂O₄, seven separations of O 1s from a metal's line, less the same in that metal's own oxide, were 92% (0.23 eV) off in r²SCAN, which misses that bar, though the sources themselves scatter by 0.1 to 0.3 eV. The shifts of metal–metal bonds in GaSe and InSe had the right sign and were 33% too small, but are too few for a test. No shift at a vacancy or a hydride was checked.", "series": "XPS shifts: pairs of H in oxygen vacancies in amorphous In–Ga–Zn oxide (In:Ga:Zn = 1:3:6)", "cell": {"name": "cell 2, site 80", "atoms_with_no_defect": "In7 Ga21 Zn42 O84", "side_Å": 12.38, "film's_density_g/cm³": 5.44}, "charge": "+2", "hydrogen_is": "one H on metal and a hydroxyl", "metals_about_the_vacant_site_in_the_perfect_film": "InGaZn2", "atoms_within_4_Å_of_the_defect_or_described_below,_by_their_numbers_in_this_cell,_xyz_in_Å": "the vacant site: -0.33 0.11 0.18; H 153: 0.00 0.00 0.00; H 154: -2.32 2.21 -2.16; O 77: -1.97 1.29 -2.03; Ga 7: 1.39 -0.04 1.03; O 110: -2.53 3.85 -2.90; Zn 37: -0.35 -1.67 -0.71; Zn 56: -0.23 1.68 -1.32; Zn 44: -1.93 0.74 -3.99; O 141: -4.92 2.26 -2.39; O 113: 0.72 -1.24 2.26; Zn 28: -4.16 3.22 -3.84; O 136: -2.23 -1.48 -0.87; O 134: 2.72 -0.33 -0.20; Ga 20: -2.97 4.99 -1.56; O 147: -3.26 1.82 -4.90; Zn 68: -4.64 0.42 -2.69; O 101: 0.80 -1.84 -2.22; O 88: 0.02 3.10 -0.05; O 86: 1.33 1.37 -2.36; In 2: -3.37 -0.19 0.29; Zn 55: -1.49 3.81 -4.63; O 119: 1.92 1.46 1.91; O 72: -3.00 4.31 0.23; O 76: -0.39 2.24 -4.81; O 70: -3.29 1.65 1.17; Zn 29: 2.95 1.40 -1.25; Ga 25: -0.79 -1.21 3.41; O 114: -3.46 -0.76 -3.72; O 104: -0.88 -3.47 0.10; Zn 62: -1.38 3.41 1.22; Zn 53: -4.59 3.12 0.57; Zn 32: 0.12 4.77 -1.11; O 149: -2.44 -0.51 3.15; Zn 40: 0.54 -3.29 1.69; Zn 66: 1.86 3.14 0.89; Zn 35: 1.27 -0.17 -3.56; Zn 45: -2.53 1.40 2.99; O 83: 2.23 -3.05 0.51; In 3: 2.88 -2.13 -1.44; Zn 36: 1.19 2.81 -3.77; O 94: -5.06 -0.33 -0.91; O 75: -1.43 6.05 -1.53", "atoms": [{"line": "O 1s of atom 77", "is": "a hydroxyl's O", "neighbours_(and_how_many_O_each_metal_has)": "Zn at 1.92 Å (3 O), Zn at 2.04 Å (5 O); H at 0.990 Å", "from_the_defect_Å": 0.99, "in_the_perfect_film": "Zn at 1.92 Å (4 O), Zn at 1.94 Å (5 O), In at 2.08 Å (5 O)", "moved_from_there_Å": 0.16, "initial-state_shift_in_r²SCAN_eV": 0.52, "of_which_the_change_from_the_perfect_film_eV": 1.21, "shift_with_the_hole_eV": {"r²SCAN": 1.0, "LAK": 1.14, "HSE06": 1.0}}, {"line": "Ga 2p of atom 7", "is": "the nearest metal to an H on metal", "neighbours": "O at 1.81, 1.84 and 1.85 Å; H at 1.73 Å; nearest metal Zn at 2.95 Å", "from_the_defect_Å": 1.73, "in_the_perfect_film": "O at 1.83, 1.85, 1.87 and 1.87 Å; nearest metal Zn at 2.97 Å", "moved_from_there_Å": 0.16, "initial-state_shift_in_r²SCAN_eV": 0.66, "of_which_the_change_from_the_perfect_film_eV": 0.67, "shift_with_the_hole_eV": {"r²SCAN": 0.41, "LAK": 0.43, "HSE06": 0.44}}], "other_atoms_within_4_Å": {"columns": "the atom (and its neighbours), its distance from the defect in Å, its initial-state shift in r²SCAN, and the change in that from the perfect film, in eV", "rows": ["O 110 (GaZn2) 1.81 -0.37 0.35", "Zn 37 (3 O and 1 H, was 4 O) 1.85 1.17 0.95", "Zn 56 (3 O and 1 H, was 4 O) 2.15 0.73 1.10", "Zn 44 (5 O) 2.38 -0.38 0.20", "O 141 (GaZn2) 2.60 -0.40 0.02", "O 113 (Ga2Zn2) 2.68 0.71 0.19", "Zn 28 (4 O) 2.69 -0.72 0.19", "O 136 (InGaZn2) 2.69 0.47 0.47", "O 134 (InGaZn) 2.75 0.12 0.13", "Ga 20 (4 O) 2.91 -0.07 0.11", "O 147 (GaZn2) 2.93 -0.33 0.03", "Zn 68 (4 O) 2.97 -0.01 -0.06", "O 101 (InGaZn2) 2.99 0.63 0.11", "O 88 (Zn4) 3.03 0.50 0.33", "O 86 (Zn4) 3.04 0.17 0.20", "In 2 (4 O, was 5 O) 3.06 0.85 0.56", "Zn 55 (4 O) 3.07 -0.48 0.03", "O 119 (InGaZn) 3.07 0.10 0.12", "O 72 (Ga2Zn2) 3.25 0.70 0.13", "O 76 (GaZn3) 3.28 -0.45 -0.02", "O 70 (InZn2, was InZn3) 3.48 0.53 0.06", "Zn 29 (4 O) 3.49 0.12 0.02", "Ga 25 (4 O) 3.52 0.38 0.10", "O 114 (GaZn3) 3.54 0.29 0.15", "O 104 (GaZn3) 3.58 0.80 0.25", "Zn 62 (4 O, was 5 O) 3.62 0.28 0.18", "Zn 53 (4 O) 3.66 0.55 -0.06", "Zn 32 (4 O) 3.69 0.14 0.10", "O 149 (GaZn2) 3.70 0.65 0.31", "Zn 40 (5 O) 3.74 -0.01 0.06", "Zn 66 (4 O) 3.76 -0.08 0.01", "Zn 35 (5 O) 3.78 -0.12 -0.04", "Zn 45 (4 O) 3.80 0.18 0.04", "O 83 (InZn3) 3.81 -0.25 0.05", "In 3 (6 O) 3.86 -0.07 -0.07", "Zn 36 (4 O) 3.91 -0.55 0.04", "O 94 (In2Zn2) 3.93 0.13 0.19", "O 75 (GaZn3) 3.99 0.25 0.06"]}, "initial-state_shifts_in_r²SCAN_of_the_cell's_82_O_other_than_a_hydroxyl's": {"mean_change_from_the_perfect_film_of_the_19_within_4_Å_eV": 0.16, "greatest_eV": {"here": 0.82, "at_the_same_sites_in_the_perfect_film": 0.78}, "number_over_+0.8_eV": {"here": 1, "at_the_same_sites_in_the_perfect_film": 0}}, "rough_addition_to_the_shifts_beside_the_defect_if_it_were_alone,_with_no_background_or_free_carriers,_as_a_point_charge_in_the_film's_calculated_static_permittivity_eV": 0.47, "mean_seconds_for_one_hole_on_16_vCPUs,_with_the_last_two_starting_from_r²SCAN's_orbitals": {"the start in PBEsol": 183, "r²SCAN": 235, "LAK": 282, "HSE06": 2675}, "run_times": ["r²SCAN ground state, with core levels and field gradients, in VASP, 2 runs (154 to 155 atoms): 357 to 499 s each on 16 vCPUs (AMD EPYC, Intel Xeon).", "single points with a core hole in r²SCAN, then LAK, then HSE06, in VASP, 2 runs (155 atoms): 2,292 to 4,461 s each on 16 vCPUs (AMD EPYC, Intel Xeon).", "LAK ground state, with core levels and field gradients, in VASP (155 atoms): 560 s on 16 vCPUs (Intel Xeon).", "HSE06 ground state, with core levels and field gradients, in VASP (155 atoms): 2,892 s on 16 vCPUs (AMD EPYC)."]}